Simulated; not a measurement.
{"step": "Ru(CO)4* → Ru(CO)3* + CO*", "covered_by": "CO*, 8 in the cell, or 7.9 a nm²", "face": "Ru(0001)", "about": "Part of a network of reactions for the thermal atomic layer deposition of Ru on itself. The slab was cut from the crystal at rev-vdW-DF2's lattice (a = 2.711, c = 4.276 Å), and is 6.4 Å thick, with its lowest 50% of atoms held. In rev-vdW-DF2's tests of this slab with Cl, CO and an adatom, a finer k-mesh than the energies' moved an energy of adsorption by up to 0.01 eV (0.5%), a wider cell (where the site was the same) by 0.01 eV (0.6%), and more held layers by 0.07 eV (3.3%), where the percentages are of those energies' mean size.", "method": "Plane-wave PAW DFT in our DFT code. rev-vdW-DF2 made the structures and vibrations, from starts that learned potentials proposed, and r²SCAN+rVV10, optB88-vdW and RPBE are single points on those structures. optB88-vdW is close kin to rev-vdW-DF2, so their agreement shows little. RPBE has no dispersion, so it binds large fragments too weakly, to the slab and to each other. A star marks what is adsorbed. Energies are electronic, with no zero-point energy unless they say so. PET-MAD ran with D3 dispersion. The slab is Ru64, with its lowest 32 atoms held, in a cell of 1.02 nm² by 25 Å, with a dipole correction. Its k-mesh is 2×2 shifted for structures and 3×3 shifted for energies, which are extrapolated from a Gaussian smearing of 0.2 eV. Each energy had a search for lower electronic states. rev-vdW-DF2's also tested for a magnet, and the other methods have spin only where it found one. In a bond or a structure the slab's atoms are marked (s) and the layer's (l), and z is from the slab's highest atom under the layer alone. Atoms count as bonded within 1.22 times the sum of their covalent radii plus 0.1 Å, and hollows of different stacking aren't told apart. Wavenumbers are with the slab held still, so by the reduced mass the stretch of a bond to one of its atoms is too low, by up to about half where that atom is much the lighter. The layer is held still too, so the stretch of a heavy atom's bond to one of its light atoms can be several times too low. The layer's copies are spectators, and whatever the equation names is added to them. Every structure has that same count, which stay whole on the slab but are arranged anew, and its energy is taken against the layer alone, as its own search arranged it, which needn't be the lowest way. What is added can squeeze the spectators into the rest of a small cell, which can cost more than on a wide face at this coverage. Only a metal atom that is added, bare or in a complex, may bond to spectators, and not if one of its ligands is their like. Any other bond to one counts as another species, and so as another step. Whether such a layer would form, or last at a process's temperature, isn't tested here. Each reactant and product is at its lowest found, in a cell of its own with the whole layer. But Ru(CO)4* was sought by landing the free molecule, so a lower form may lie behind a barrier. A path may pass through such a form, and the values still count from the given one.", "the_layer_alone_in_rev-vdW-DF2": {"copies_by_their_bonds": {"C to 1 Ru": 8}}, "search": "The learned potential PET-MAD began 18 scans and 40 guesses with the bonds half made, tried tops in 64 further arrangements of the spectators, and refined the lowest. DFT tried 3 of its lowest paths, and a lower one may exist. Moves between sites, of the spectators too, are taken to be faster than the step.", "known_errors": ["Against 15 barriers of small molecules on Ru, Rh, Ir and NiAl, derived from measurements (three are those of functionals that match molecular beams, one of them RPBE), the mean absolute error was 0.41 eV (46% of the mean size) in rev-vdW-DF2, 0.50 (55%) in r²SCAN+rVV10, 0.35 (39%) in optB88-vdW and 0.16 (18%) in RPBE. On average rev-vdW-DF2 put the 7 from the gas 0.56 eV (77%) too low, the 5 splittings on the surface 0.29 eV (31%) too low and the 3 recombinations 0.28 eV (22%) too high. In rev-vdW-DF2, 29 differences between them of over 0.2 eV (0.87 on average) were 58% off, and 86% had the right sign. So rev-vdW-DF2 missed our pass mark (0.2 eV and 25%, with differences under 50% off and 85% right in sign). RPBE met it. Trends between faces are barely tested. No measured case had a halogen, a precursor or a large ligand, or was on Mo or a silicide.", "In all 26 whole reactions that were checked against tabulated enthalpies (of metal halides, carbonyls and RuO₄), all four methods put the way from the gaseous precursor to the film too far uphill, by a mean 1.6 to 1.9 eV a molecule (47% to 57% of the mean size). Their spread doesn't show this error, and how it's shared among the steps is unknown.", "That check is of clean faces. Among spectators only two values were checked, water's binding among O on Ru and CO's barrier to burning among O on Rh (with 0.44 of a layer, against the measured 0.5), and the mean absolute error was 0.18 eV (20% of the mean size) in rev-vdW-DF2, 0.33 (37%) in r²SCAN+rVV10, 0.18 (21%) in optB88-vdW and 0.27 (30%) in RPBE. These are too few for a pass.", "A lower arrangement may exist. A fragment that is no step's reactant has seldom had such a start.", "Of 161 random states and tops on covered faces, a search twice as long from another seed found one lower by over 0.1 eV for 29 (18%), by 1.12 eV at most, and only a higher one for 25. It found one for 1 of the 2 that had none.", "In 14 random cases with no spin in the narrower cells, VASP's r²SCAN+rVV10 gave the saddles' heights over their two ends within 0.008 eV of this program's on average (1.0% of their mean size), and 0.04 eV at worst."], "outcome": "On the lowest proposed path DFT couldn't converge this step's saddle, so the barrier is only an estimate, which may be too high or too low. The top is no stationary point: DFT relaxed it with its reacting coordinates held where PET-MAD's path was highest, and with springs on any other bond within the adsorbate that was about to part. ", "top_above_the_reactants_eV": {"clean": {"rev-vdW-DF2": 0.24, "r²SCAN+rVV10": 0.36, "optB88-vdW": 0.1, "RPBE": -0.13}}, "top_above_the_free_molecule_eV": {"clean": {"rev-vdW-DF2": -3.94, "r²SCAN+rVV10": -4.5, "optB88-vdW": -3.81, "RPBE": -2.25}}, "entrance": "PET-MAD pressed the molecule through the layer onto the slab and lifted it off in several ways, and DFT relaxed only the highest point of the lowest one or two, with the height of its centre held and springs that keep its bonds from stretching far, which can raise it. A point whose layer then moved by over 0.8 Å is passed over, so the easiest way in may be lower. It lay 4.2 Å from the slab, and at -0.06 eV against the free molecule in rev-vdW-DF2. So no clear barrier over the gas was seen, but the potential may hide one further in.", "in_rev-vdW-DF2": {"apart": {"Ru(CO)4*": "Ru to 3 Ru; C to 3 Ru; C to 1 Ru", "CO*": "C to 3 Ru"}, "at_the_top": {"bonds_to_the_slab_Å": {"Ru1–Ru(s)": [2.73, 2.74, 2.98], "C2–Ru(s)": [2.08, 2.13, 2.13], "C6–Ru(s)": [2.06, 2.49], "O7–Ru(s)": [2.25]}, "own_bonds_Å": {"C2–O3": 1.21, "Ru1–C4": 1.93, "C4–O5": 1.15, "Ru1–C6": 1.92, "C6–O7": 1.24, "Ru1–C8": 1.89, "C8–O9": 1.15}, "bader_charge_e": -0.55, "bader_charges_e": {"Ru1": 0.65, "C2": 0.55, "O3": -1.05, "C4": 0.98, "O5": -1.05, "C6": 0.51, "O7": -1.06, "C8": 0.99, "O9": -1.06}, "work_function_eV": {"the_layer_alone": 6.34, "with_it": 6.54}, "wavenumbers_cm-1": "13i 52 77 81 101 107 138 147 175 199 273 281 329 332 377 396 403 424 432 457 493 527 588 1472 1568 2006 2045", "to_the_nearest_spectators_Å": ["O7–C(l) 2.87", "O7–C(l) 2.89", "O7–C(l) 2.93"], "structure_Å": "Ru1 0.00 0.00 2.22; C2 2.96 -0.16 1.37; O3 2.61 -0.16 2.53; C4 -0.34 1.15 3.73; O5 -0.60 1.73 4.68; C6 -1.80 -0.36 1.66; O7 -2.97 -0.55 2.02; C8 0.18 -1.44 3.42; O9 0.29 -2.32 4.15; Ru(s) -1.00 -1.02 -0.12; Ru(s) 0.33 1.34 -0.14; Ru(s) 1.62 -1.01 -0.06; Ru(s) 3.05 1.38 -0.03; Ru(s) 4.39 -1.01 0.04; Ru(s) -2.31 1.36 -0.06; Ru(s) -3.72 -1.00 -0.05; C(l) -5.15 1.30 1.84; C(l) -5.45 -1.96 1.56; C(l) -2.42 -3.42 1.84"}}, "notes": ["On the clean face, the Ru–O distance is already 2.52 Å in the minimum before the saddle, which is past what counts as a bond. ", "Where a top lies below the reactants or the products, the barrier is only the rise to the higher of those."], "doubts": ["Some of these results are doubtful; see the notes after them."], "notes_on_the_results": {"doubts": ["Ru(CO)4* has a ligand that touches its Ru only by another atom than the usual C, which is 2.81 Å away.", "Ru(CO)4* on the clean face has a ligand that touches its Ru only by another atom than the usual C, which is 2.64 Å away.", "In rev-vdW-DF2 1 of 5 starts of Ru(CO)4* on the clean face didn't stay as they were. The lowest of those became Ru(CO)3* + CO*, 0.22 eV above the given state, which may be short-lived.", "On PET-MAD 18 of 112 starts of Ru(CO)4* on the clean face broke up, so it may split as it lands. Its state is only the lowest that stayed whole.", "Another path has a saddle in rev-vdW-DF2, at +0.60 eV from this top."]}, "run_times": ["a search for a fragment's layers with the learned potential PET-MAD (104 atoms): 2,716 s on 16 vCPUs (AMD EPYC).", "anneals by molecular dynamics, and relaxations with a learned potential, and not DFT (80 atoms): 136 s on one shared H100.", "relaxations with a learned potential, and not DFT (80 atoms): 2 s on one shared H100.", "rev-vdW-DF2 relaxation of a slab in our DFT code, 4 runs (80 atoms): 74 to 128 s each on 16 vCPUs (AMD EPYC).", "rev-vdW-DF2 single point on a slab in our DFT code, with a search for lower electronic states, 4 runs (80 to 89 atoms): 51 to 447 s each on 16 vCPUs (AMD EPYC, Intel Xeon).", "a search for a fragment's poses with the learned potential PET-MAD (73 atoms): 1,491 s on 16 vCPUs (AMD EPYC).", "a search for a step's saddles with the learned potential PET-MAD, 2 runs (73 to 89 atoms): 1,505 to 1,960 s each on 16 vCPUs (AMD EPYC, Intel Xeon).", "a search for a fragment's poses among spectators with the learned potential PET-MAD (89 atoms): 1,061 s on 16 vCPUs (Intel Xeon).", "rev-vdW-DF2 search for a saddle and its ends in our DFT code, with the learned potential PET-MAD choosing the steps (89 atoms): 6,014 s on 16 vCPUs (AMD EPYC).", "r²SCAN+rVV10 single point on a slab in our DFT code, with a search for lower electronic states, 2 runs (80 to 89 atoms): 245 to 351 s each on 16 vCPUs (AMD EPYC, Intel Xeon).", "optB88-vdW single point on a slab in our DFT code, with a search for lower electronic states, 2 runs (80 to 89 atoms): 61 to 101 s each on 16 vCPUs (AMD EPYC).", "RPBE single point on a slab in our DFT code, with a search for lower electronic states, 2 runs (80 to 89 atoms): 65 to 66 s each on 16 vCPUs (AMD EPYC, Intel Xeon).", "rev-vdW-DF2 force constants of an adsorbate by finite differences in our DFT code, 2 runs (89 atoms): 395 to 1,851 s each on 16 vCPUs (AMD EPYC, Intel Xeon)."]}